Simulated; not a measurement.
{"formula": "NaPO3", "space_group": "P-1", "property": "point defect", "of": {"defect": "Pm on Na's site", "site": ["Na", "2i", 0.4215, 0.7434, 0.7017]}, "method": {"name": "r²SCAN supercell at one k-point, searched from several starting structures in PBEsol, corrected for its size, and set against HSE06's band edges, with the 4f electrons of Pm held in the core, as many as Pm³⁺ has", "program": "VASP 6.6.1, with our DFT code for the band edges and the permittivity, and pydefect 0.10.1 for the correction", "known_error": "This sort of defect wasn't checked systematically, but donors' levels deeper than 0.1 eV were 0.4 eV from measured ones on average, and anion vacancies' 0.6 eV; any level at which the 4f shell of Pm gains or loses an electron is missing, and so is any charge that needs one; formation energies were 0.5 eV off for Schottky and Frenkel pairs, nearly all in halides, and a like calculation of neutral oxygen vacancies was 0.8 eV off."}, "notes": ["Only the nearest neighbours are listed, so longer bonds may be left out.", "The remaining notes are on the crystal's structure and ground state.", "The gap in r²SCAN is typically 20 to 30% too narrow, by our tests."], "caution": "Some of these results are doubtful; see the notes after them.", "values": {"stable_charges": null, "transition_levels": null, "formation_energy_with_fermi_level_at_valence_band_top_eV": null, "formation_energy_with_fermi_level_in_mid_gap_eV": null}, "structure": {"cell": {"a": 7.017, "b": 7.066, "c": 7.832, "alpha": 93.61, "beta": 103.12, "gamma": 90.01}, "sites": [["Na", "2i", 0.0551, 0.2516, 0.2799], ["Na", "2i", 0.256, 0.4769, 0.0148], ["Na", "2i", 0.4215, 0.7434, 0.7017], ["P", "2i", 0.0405, 0.7369, 0.3187], ["P", "2i", 0.2806, 0.9461, 0.1162], ["P", "2i", 0.3792, 0.2644, 0.6784], ["O", "2i", 0.0431, 0.5623, 0.2016], ["O", "2i", 0.1271, 0.7334, 0.5099], ["O", "2i", 0.132, 0.9133, 0.2424], ["O", "2i", 0.1772, 0.1839, 0.7105], ["O", "2i", 0.2424, 0.8062, 0.962], ["O", "2i", 0.2755, 0.1541, 0.0956], ["O", "2i", 0.3658, 0.2694, 0.4873], ["O", "2i", 0.4415, 0.4381, 0.7968], ["O", "2i", 0.4893, 0.9124, 0.247]], "relaxed_in": "r²SCAN", "starting_structure": "a calculated one from the Materials Project"}, "ground_state": {"method": "r²SCAN", "program": "our DFT code", "energy_above_hull_meV_per_atom": 0, "magnetic_order": "none"}, "notes_on_the_results": {"notes": ["Charges from +2 to −4 were calculated, in a supercell of 90 atoms whose images lie 10.0 Å apart. There, at one mean-value k-point, away from Γ, VASP relaxed 30 defect structures with PBEsol, and then, with r²SCAN, the best at each charge that the defect held. A relaxation stops, often at its first step in the second functional, once it is predicted to gain under 4 meV more in the first or 8 meV in the second, and that gain is counted. One that runs out of steps may have up to 50 meV left. The size correction (after Kumagai and Oba) uses a static permittivity of 4.6 to 5.8 by axis. Of three sites it is on the one that is lowest at a charge of +2, by 0.02 and 0.26 eV in PBEsol. Its other charges were started only there, and on another site its levels may differ.", "The band edges are HSE06's, by our DFT code, 7.2 eV apart. Aligned by the mean electrostatic potential, HSE06's valence-band top lies 0.85 eV below r²SCAN's, and its conduction-band bottom 0.33 eV above r²SCAN's, whose gap is 6.02 eV with the supercell's settings. Unless it is said below, a deep level stays put while those edges move, so its depth changes by that edge's shift.", "The defect's levels aren't settled, since at a charge of −4 the whole cell rearranged. Started from the same rearrangement, the perfect supercell gains nothing that matters in PBEsol, so the rearrangement is the defect's own, and reaches too far for this cell.", "The study goes on without counting those runs of the defect, so none of the numbers below is settled. As the Fermi level rises through the gap, the defect's charge goes from +2 to 0, then −2. (+2/0) lies 4.08 eV above the valence-band top and 3.12 eV below the conduction-band bottom. It takes more than one electron at once (negative U), and there the charge +1 lies 0.63 eV higher. (0/−2) lies 5.67 eV above the valence-band top and 1.53 eV below the conduction-band bottom. It takes more than one electron at once (negative U), and there the charge −1 lies 0.86 eV higher.", "At a charge of +2, it has 6 O at 2.26 to 2.55 Å, where Na had 6 O at 2.26 to 2.64 Å. At a charge of 0, it has 6 O at 2.31 to 2.56 Å and 1 P at 2.75 Å, where Na had 6 O at 2.26 to 2.64 Å, and lies 0.5 Å off the site, and one O atom has moved 1.3 Å off its site. At a charge of −2, it has 6 O at 2.35 to 2.61 Å, where Na had 6 O at 2.26 to 2.64 Å, and lies 0.5 Å off the site, and one O atom has moved 1.3 Å off its site.", "Formation energy, not settled: 2.21 eV with the Fermi level in mid-gap (−4.99 eV at the valence-band top and 0.10 eV at the conduction-band bottom), under the conditions of growth that favour the defect most, with chemical potentials, counted from the elements at 0 K, of −6.31 eV for Pm and −2.07 eV for Na, in equilibrium with elemental P, solid Na₅P₃O₁₀ from the Materials Project and solid PmPO₄ (structure by analogy). Where the energy is below zero, the defect would form until it had moved the Fermi level.", "At a charge of −2 and −4 at least one starting structure didn't settle, or rearranged the whole cell, and is left out. The 4f electrons of Pm are held in the core, so any band edge, level or trapping that they would bring is left out.", "These further numbers aren't settled. Another state at a charge of −4 isn't counted, since the whole cell rearranged. If it is counted, then by r²SCAN's own states, at +2, +1, 0, −1, −2, −3 and −4, (−2/−4) lies 1.06 eV below the conduction-band bottom."]}, "run_times": {"this_property": ["Our DFT code, r²SCAN single point (30 atoms, 24 k-points): 26 s on 4 vCPUs (Intel Xeon Platinum 8259CL).", "Our DFT code, HSE06 single point with band energies (30 atoms, 18 k-points, bands at 1 k-point): 1.8 min on 16 vCPUs (AMD EPYC).", "Our DFT code, r²SCAN single point with band energies (30 atoms, 48 k-points, bands at 4 k-points): 10 s on 16 vCPUs (AMD EPYC).", "Our DFT code, r²SCAN DFPT Γ-point phonons, permittivity and Born charges with their ground state (30 atoms, 24 k-points, further k-points of its own for the field's response): 53 s on 16 vCPUs (AMD EPYC).", "pydefect, finite-size charge corrections, 32 runs: 2 to 4 s each on 4 vCPUs, summing to 93 s.", "Its runs, timed or not, include those on the perfect crystal, and any on an element, but not those behind its hull of competing phases."]}}